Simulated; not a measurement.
{"formula": "Mg2ZnN2", "space_group": "I4/mmm", "property": "orbital make-up of the electronic states", "method": {"name": "r²SCAN, with Löwdin's projections of the states", "program": "our DFT code", "known_error": "In our tests on 61 crystals, our DFT code and VASP agreed within 0.05 eV on a centre and 1 point on a share nine times in ten, but another choice of orbitals often changes a share by 10 to 60% of itself, and typically moves a centre by 0.1 eV, or by 0.3 for an early metal's d and 0.7 for a metal's p."}, "notes": ["Our DFT code projects the states on free atoms' orbitals, made orthogonal by Löwdin's method, and our own script averages over energy, so counts and shares are approximate.", "A shell's centre is the mean energy of the middle 80% of its filled states, over all its element's atoms, and its marks are the means around their 10% and 90% points. Its count includes its share of the bonds, so a formally empty shell has one too.", "What a shell has below the lowest energy that is counted, as in the 2s bands of N, O and F, is left out, so its count can be short.", "In our tests against measurement (in arXiv:1505.05245 and arXiv:2007.11150), r²SCAN put the d states of Zn and Cd 1.6 to 3.2 eV too high.", "Energies are from the valence-band top, and states are counted down to −12 eV, or −17 for Zn 3d. A shell may have gaps between its marks, so its centre is a mean and needn't be a level. Weight in a distant band can pull a mark far out, and the centre too.", "The shares of the highest filled and the lowest empty state are means over any states that are degenerate with them. Those within 0.3 eV can differ, since a flatter band nearby can outweigh that state."], "caution": "Some of these results are doubtful; see the notes after them.", "structure": {"cell": {"a": 3.128, "c": 12.132}, "sites": [["Mg", "4e", 0, 0, 0.3277], ["Zn", "2a", 0, 0, 0], ["N", "4e", 0, 0, 0.1504]], "relaxed_in": "r²SCAN", "starting_structure": "a calculated one, made by putting other elements into a structure from the Materials Project or the Crystallography Open Database and relaxing it with the learned potential PET-OMat"}, "values": {"filled_shells": {"Zn 3d": {"electrons_per_atom": 9.9, "centre_eV": -7.44, "lower_mark_eV": -7.7, "upper_mark_eV": -6.8}, "N 2p": {"electrons_per_atom": 4.9, "centre_eV": -2.51, "lower_mark_eV": -5.3, "upper_mark_eV": -0.7}}, "shares_within_0.3_eV_of_the_valence_band_top_percent": {"N 2p": 94, "Zn 3d": 3, "the rest": 3}, "shares_within_0.3_eV_of_the_conduction_band_bottom_percent": {"N 2p": 21, "Zn 3d": 1, "the rest": 78}, "shares_of_the_highest_filled_state_percent": {"N 2p": 95, "Zn 3d": 3, "the rest": 2}, "shares_of_the_lowest_empty_state_percent": {"N 2p": 18, "Zn 3d": 1, "the rest": 81}}, "ground_state": {"method": "r²SCAN", "program": "our DFT code", "energy_above_hull_meV_per_atom": 62, "magnetic_order": "none"}, "notes_on_the_results": {"notes": ["The rest of the states lies in shells that aren't named, such as most elements' outer s, or in no orbital, as between the atoms. At the conduction-band bottom it is so large that the named shells are a poor description. Most metals' empty p shells aren't projected on, so their neighbours' counts and shares take in part of that weight.", "The remaining notes are on the crystal's structure and ground state.", "The crystal lies 62 meV per atom above another structure of this formula, one from our own calculations in space group I4/mmm too but with its atoms arranged differently.", "At its size, the gap in r²SCAN is typically 20 to 40% too narrow, by our tests, and can be under half the real one."]}, "run_times": {"this_property": ["Our DFT code, r²SCAN single point with density of states (5 atoms, 10×10×10 k-mesh, 18×18×18 k-mesh for the density of states): 23 s on 4 vCPUs (Intel Xeon)."]}}